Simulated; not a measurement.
{"formula": "La2RhPt3Ge4", "space_group": "P-4m2", "property": "plasma frequency and Fermi velocity", "method": {"name": "r²SCAN", "program": "The DFT code and BoltzTraP2 26.3.1", "known_error": "In our tests on 28 metals, its plasma frequencies missed the measured ones by 13% in the median and were mostly too high, most of all in the magnets Fe and FeSn, at 1.7 and 2.6 times the measured."}, "notes": ["BoltzTraP2 interpolated the bands from 1768 irreducible k-points. The sums over the Fermi surface are at 300 K, without spin–orbit coupling. The plasma frequency is Drude's, unscreened. All electrons are taken to have one mean free path λ, which isn't calculated. Correlations that make electrons heavier are left out.", "These are the figures of the magnetic order that is given, and can change much with that order.", "The remaining notes are on the crystal's structure and ground state.", "The magnetic orders were compared without spin–orbit coupling, which is strong on Rh, and can change which is lowest."], "caution": "The crystal's structure or ground state is in some doubt; see the notes after the results.", "values": {"plasma_frequency_eV": 3.97, "rms_fermi_velocity_1e5_m_per_s": 4.79, "resistivity_times_mean_free_path_1e-16_ohm_m2": 15.6, "lowest_plasma_frequency_eV": 1.77, "highest_plasma_frequency_eV": 4.7, "resistivity_times_mean_free_path_along_best_axis_1e-16_ohm_m2": 11.2, "resistivity_times_mean_free_path_along_worst_axis_1e-16_ohm_m2": 75.1, "spin_polarisation_of_current_percent": 8}, "structure": {"cell": {"a": 4.349, "c": 10.163}, "sites": [["La", "2g", 0, 0.5, 0.2549], ["Rh", "1a", 0, 0, 0], ["Pt", "1b", 0.5, 0.5, 0], ["Pt", "2g", 0, 0.5, 0.6252], ["Ge", "1c", 0.5, 0.5, 0.5], ["Ge", "1d", 0, 0, 0.5], ["Ge", "2g", 0, 0.5, 0.872]], "relaxed_in": "r²SCAN", "starting_structure": "a calculated one from the Alexandria database"}, "ground_state": {"method": "r²SCAN", "program": "dft", "energy_above_hull_meV_per_atom": 13, "magnetic_order": "ferromagnetic", "kind_of_order_is_decided_in_this_method": false}, "notes_on_the_results": {"notes": ["The plasma frequency is 4.70 eV in the ab plane and 1.77 along c, with a root mean square of 3.97.", "The resistivity times λ is 11.2 × 10⁻¹⁶ Ω m² in the ab plane and 75.1 along c, with a harmonic mean of 15.6.", "The mean plasma frequency is 2.92 eV for the majority spin and 2.69 eV for the minority spin, which add in squares. In these sums the two spins have 0.28 and 0.22 states per eV and atom, with root-mean-square velocities of 4.74 and 4.86 × 10⁵ m/s. With one relaxation time, the current's spin polarisation is 8%, in favour of the majority spin.", "The remaining notes are on the crystal's structure and ground state.", "The magnetic order is undecided, since the lowest states are too close to rank with confidence. DFT often gives a metal weak moments that the real one lacks, so this one's may not be real.", "Spin–orbit coupling takes the ground state's largest spin moment from 0.37 to 0.10 μB."]}, "run_times": {"this_property": ["r²SCAN single point with band energies, 11 runs (10 atoms, 512 k-points, spin-polarised): from 25 s (bands at 50 k-points) to 81 s (bands at 660 k-points) on 16 vCPUs (AMD EPYC), summing to 11 min.", "BoltzTraP2, band interpolation and Boltzmann transport, 5 runs (10 atoms): from 6 s (13 bands, 50 irreducible k-points) to 35 s (14 bands, 1,768 irreducible k-points) on 4 vCPUs (AMD EPYC), summing to 66 s.", "Together these used 3.1 vCPU-hours."]}}